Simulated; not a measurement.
{"formula": "Mg2CuIn2", "space_group": "Ibam", "property": "plasma frequency and Fermi velocity", "method": {"name": "r²SCAN", "program": "The DFT code and BoltzTraP2 26.3.1", "known_error": "In our tests on 28 metals, its plasma frequencies missed the measured ones by 13% in the median and were mostly too high, most of all in the magnets Fe and FeSn, at 1.7 and 2.6 times the measured."}, "notes": ["BoltzTraP2 interpolated the bands from 2921 irreducible k-points. The sums over the Fermi surface are at 300 K, without spin–orbit coupling. The plasma frequency is Drude's, unscreened. All electrons are taken to have one mean free path λ, which isn't calculated. Correlations that make electrons heavier are left out."], "values": {"plasma_frequency_eV": 6.25, "rms_fermi_velocity_1e5_m_per_s": 9.05, "resistivity_times_mean_free_path_1e-16_ohm_m2": 12.2, "lowest_plasma_frequency_eV": 5.5, "highest_plasma_frequency_eV": 6.67, "resistivity_times_mean_free_path_along_best_axis_1e-16_ohm_m2": 10.7, "resistivity_times_mean_free_path_along_worst_axis_1e-16_ohm_m2": 15.5}, "structure": {"cell": {"a": 6.258, "b": 12.204, "c": 5.514}, "sites": [["Mg", "8j", 0.1685, 0.4115, 0], ["Cu", "4a", 0, 0, 0.25], ["In", "8j", 0.1766, 0.169, 0]], "relaxed_in": "r²SCAN", "starting_structure": "a calculated one from the Alexandria database"}, "ground_state": {"method": "r²SCAN", "program": "dft", "energy_above_hull_meV_per_atom": 83, "magnetic_order": "none"}, "notes_on_the_results": {"notes": ["The plasma frequency is 6.67 eV along c, 6.51 along a and 5.50 along b, with a root mean square of 6.25. On their own k-mesh, these sums have 0.38 states per eV and atom at the Fermi level.", "The resistivity times λ is 10.7 × 10⁻¹⁶ Ω m² along c, 11.5 along a and 15.5 along b, with a harmonic mean of 12.2."]}, "run_times": {"this_property": ["r²SCAN single point with band energies, 10 runs (10 atoms, 240 k-points): from 9 s (bands at 438 k-points) to 34 s (bands at 1,173 k-points) on 16 vCPUs (AMD EPYC), summing to 3.4 min.", "BoltzTraP2, band interpolation and Boltzmann transport, 5 runs (10 atoms, 6 bands): from 14 s (66 irreducible k-points) to 90 s (2,921 irreducible k-points) on 4 vCPUs (AMD EPYC), summing to 2.7 min.", "Together these used 66 vCPU-minutes."]}}